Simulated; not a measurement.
{"formula": "Y5Al2Te", "space_group": "I4/mcm", "property": "electric field gradients and quadrupole couplings", "method": {"name": "r²SCAN", "program": "dft", "known_error": "In our tests on 74 crystals, none a known magnet or with a U, 83 quadrupole couplings lay typically 10% from the measured ones, but small ones can be far off, and in four salts with nearly degenerate d orbitals Fe's Mössbauer splittings were mostly 1.6 to 3 times too large."}, "notes": ["The gradients are for atoms at rest. Vzz is the tensor's principal value of largest size. A coupling is the size of eQVzz/h, for the isotope's tabulated quadrupole moment Q (Stone, IAEA, INDC(NDS)-0833, 2021). A site's number counts its element's sites in the structure's order.", "Spin–orbit coupling is left out, which can move the gradients at and beside Te. In our tests it moved some heavy elements' by next to nothing, and Bi's in Bi₂Se₃ by over half.", "The gradients are those of the magnetic state, whose order, uneven filling of the orbitals or slight distortion can give a site a gradient or an asymmetry that the structure's symmetry forbids. Where it makes a site's atoms differ, the largest is given. An NQR line leaves out the hyperfine field of that order, which would split it.", "The remaining notes are on the crystal's structure and ground state.", "r²SCAN can give a metal moments that are too large, or that the real one lacks, and can choose the wrong order."], "caution": "Some of these results are doubtful; see the notes after them.", "structure": {"cell": {"a": 7.925, "c": 13.891}, "sites": [["Y", "4c", 0, 0, 0], ["Y", "16l", 0.1628, 0.6628, 0.1459], ["Al", "8h", 0.3734, 0.8734, 0], ["Te", "4a", 0, 0, 0.25]], "relaxed_in": "r²SCAN", "starting_structure": "a calculated one from the Alexandria database"}, "values": {"sites": {"Y1": {"Vzz_1e21_V_per_m2": 17.7, "asymmetry": 0.0}, "Y2": {"Vzz_1e21_V_per_m2": 3.77, "asymmetry": 0.83}, "Al": {"Vzz_1e21_V_per_m2": 1.22, "asymmetry": 0.89, "Vzz_axis": "at right angles to c (towards a neighbouring Al)", "isotope": "27Al", "quadrupole_coupling_size_MHz": 4.33, "highest_NQR_line_MHz": 1.17}, "Te": {"Vzz_1e21_V_per_m2": 3.61, "asymmetry": 0.0}}}, "ground_state": {"method": "r²SCAN", "program": "dft", "energy_above_hull_meV_per_atom": 44, "magnetic_order": "ferromagnetic"}, "notes_on_the_results": {"notes": ["By Löwdin's projections, Al's p orbital along the axis of Vzz holds 0.77 electrons, and the two across it 0.94 each on average. These counts move charge from anions to cations, so they compare only between sites with like neighbours, and to about 0.03 electron. In our tests an imbalance of under 0.2 electron followed the gradient poorly.", "At Y1, Y2 and Te, a coarser mesh of k-points may change the gradient by up to a quarter, or by 0.04 × 10²¹ V/m² where it is small.", "Where the asymmetry is near 1, Vzz's sign and axis say little."]}, "run_times": {"this_property": ["r²SCAN single point with electric field gradients, 2 runs (16 atoms, spin-polarised): 30 s (200 k-points) and 57 s (432 k-points) on 16 vCPUs (AMD EPYC).", "r²SCAN single point (16 atoms, 200 k-points, spin-polarised): 37 s on 16 vCPUs (AMD EPYC).", "Together these used 33 vCPU-minutes."]}}